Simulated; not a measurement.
{"formula": "Rb3MnO4", "space_group": "C2", "property": "band gap", "method": {"name": "HSE06, without phonons or spin–orbit coupling", "program": "dft", "known_error": "In our tests on 44 magnetic insulators of 3d metals, HSE06 missed the measured gap, mostly an edge of absorption, by 0.7 eV on average, and was usually too wide."}, "notes": ["The least direct gap is taken within one spin.", "Excitations within a partly filled d shell can absorb light far below this gap.", "Coordinates of k are in the reciprocal axes of the conventional cell.", "The remaining notes are on the crystal's structure and ground state.", "r²SCAN+U can choose the wrong magnetic order, or give one to a crystal that really has none."], "caution": "The crystal's structure or ground state is in some doubt; see the notes after the results.", "structure": {"cell": {"a": 10.217, "b": 6.441, "c": 6.243, "beta": 125.93}, "sites": [["Rb", "2a", 0, 0, 0], ["Rb", "4c", 0.2407, 0.5032, 0.2496], ["Mn", "2b", 0, 0.4558, 0.5], ["O", "4c", 0.0319, 0.3008, 0.7462], ["O", "4c", 0.1657, 0.6032, 0.6125]], "relaxed_in": "r²SCAN+U (U = 1.7 eV on Mn)", "starting_structure": "a calculated one from the Open Quantum Materials Database"}, "values": {"band_gap_eV": 3.76, "gap_type": "indirect", "valence_top_at": "zone-boundary point k = (1, 0, 0)", "conduction_bottom_at": "zone-boundary point k = (1, 0, −0.5)", "least_direct_gap_eV": 3.81, "least_direct_gap_at": "zone-boundary point k = (0, 0, 0.5)", "sizes_of_the_largest_moments_within_atomic_spheres_μB": {"Mn": 1.58}}, "ground_state": {"method": "r²SCAN+U", "program": "dft", "energy_above_hull_meV_per_atom": 56, "band_gap_eV": 2.34, "magnetic_order": "ferromagnetic", "kind_of_order_is_decided_in_this_method": false}, "notes_on_the_results": {"notes": ["Both edges belong to the majority spin.", "The remaining notes are on the crystal's structure and ground state.", "The crystal lies 56 meV per atom above another structure of this formula, one built by analogy with a form of Rb₃CrO₄, in space group Pnma.", "The magnetic order is undecided, since the lowest states are too close to rank with confidence.", "The gap depends on the order: in r²SCAN+U and on the same k-points, another state, with opposed spins and no net moment, has a gap that is 0.12 eV wider."]}, "run_times": {"this_property": ["HSE06 single point with band energies (8 atoms, 48 k-points, bands at 4 k-points, spin-polarised): 24 s on 16 vCPUs (Intel Xeon)."]}}